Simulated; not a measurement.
{"formula": "CuMoO4", "space_group": "P-1", "property": "magnetic ground state among collinear orders", "method": {"name": "r²SCAN", "program": "dft", "known_error": "On insulators without a U in our tests, it told rightly whether a magnet has a net moment or is an antiferromagnet in 124 of 135, missed measured ordered moments by 0.4 μB on average, and gave an order to 9 of 22 that really have none."}, "notes": ["The moments are spins alone, and a site's is that within a sphere whose radius is about 0.4 of its atom's shortest bond.", "A label such as Cu1 counts that element's sites, in the structure's order.", "A real form can lie above another if it is made at high pressure or temperature. DFT can also misrank two forms, as r²SCAN puts rutile above anatase, and hcp Co above bcc."], "caution": "Some of these results are doubtful; see the notes after them.", "values": {"magnetic_order": "antiferromagnetic", "kind_of_order_is_decided_in_this_method": false, "net_moment_μB_per_formula_unit": 0.0, "site_moments_μB": {"Cu1": [0.62, -0.62], "Cu2": [0.67, -0.67], "Cu3": [0.62, -0.62], "O1": [0.05, -0.05], "O3": [0.05, -0.05], "O4": [0.05, -0.05], "O8": [0.07, -0.07], "O10": [0.04, -0.04], "O12": [0.05, -0.05]}, "list_of_orders": [{"order": "the ground state's order (spins opposed in all of the Cu1–Cu2 pairs at 2.95 Å, all of the Cu3–Cu3 pairs at 3.24 Å, none of the Cu1–Cu2 pairs at 3.29 Å, all of the Cu1–Cu3 pairs at 3.69 Å, all of the Cu2–Cu2 pairs at 5.01 Å and all at 5.04 Å)", "energy_meV_per_magnetic_atom": -0.2}, {"order": "spins opposed in all of the Cu1–Cu2 pairs at 2.95 Å, none of the Cu3–Cu3 pairs at 3.24 Å, all of the Cu1–Cu2 pairs at 3.29 Å, all of the Cu1–Cu3 pairs at 3.69 Å, none of the Cu2–Cu2 pairs at 5.01 Å and all at 5.04 Å", "energy_meV_per_magnetic_atom": -0.1}, {"order": "spins opposed in all of the Cu1–Cu2 pairs at 2.95 Å, all of the Cu3–Cu3 pairs at 3.24 Å, none of the Cu1–Cu2 pairs at 3.29 Å, all of the Cu1–Cu3 pairs at 3.69 Å, all of the Cu2–Cu2 pairs at 5.01 Å and none at 5.04 Å", "energy_meV_per_magnetic_atom": -0.1}, {"order": "spins opposed in all of the Cu1–Cu2 pairs at 2.95 Å, none of the Cu3–Cu3 pairs at 3.24 Å, all of the Cu1–Cu2 pairs at 3.29 Å, all of the Cu1–Cu3 pairs at 3.69 Å, none of the Cu2–Cu2 pairs at 5.01 Å and none at 5.04 Å", "energy_meV_per_magnetic_atom": 0}]}, "structure": {"cell": {"a": 6.279, "b": 8.024, "c": 9.736, "alpha": 103.88, "beta": 103.19, "gamma": 94.81}, "sites": [["Cu", "2i", 0.0721, 0.4723, 0.1668], ["Cu", "2i", 0.217, 0.2351, 0.935], ["Cu", "2i", 0.4047, 0.8043, 0.4947], ["Mo", "2i", 0.0834, 0.1212, 0.3892], ["Mo", "2i", 0.2861, 0.8774, 0.1494], ["Mo", "2i", 0.4334, 0.4601, 0.725], ["O", "2i", 0.0043, 0.0738, 0.7727], ["O", "2i", 0.0442, 0.2837, 0.3067], ["O", "2i", 0.0611, 0.7046, 0.0218], ["O", "2i", 0.1384, 0.8914, 0.5252], ["O", "2i", 0.198, 0.4547, 0.7958], ["O", "2i", 0.2941, 0.0243, 0.0499], ["O", "2i", 0.291, 0.6572, 0.3015], ["O", "2i", 0.3193, 0.2437, 0.5583], ["O", "2i", 0.3457, 0.4121, 0.1146], ["O", "2i", 0.3749, 0.0314, 0.3442], ["O", "2i", 0.3958, 0.6023, 0.6196], ["O", "2i", 0.4729, 0.2224, 0.86]], "relaxed_in": "r²SCAN", "starting_structure": "a measured one from the Crystallography Open Database"}, "measured": ["The measured magnetic order is antiferromagnetic, doubling the 9.7 Å axis, at 0.4 K, by neutron diffraction, on a polycrystal (Haravifard et al., arXiv:1107.0352, 2011).", "A real order can be non-collinear, or repeat over a longer distance than any of the few arrangements that are calculated."], "ground_state": {"method": "r²SCAN", "program": "dft", "energy_above_hull_meV_per_atom": 16}, "notes_on_the_results": {"notes": ["By their coarse meshes of k-points, the list's energies can be several meV off.", "The lowest orders that were compared lie within 1 meV per magnetic atom of each other, so in this method the crystal would order only below about 10 K, if at all, unless other pairs of spins couple more strongly.", "The crystal lies 16 meV per atom above another structure of this formula, a measured one (COD 1535336) in space group P-1 too but with its atoms arranged differently.", "The magnetic order is undecided, since the lowest states are too close to rank with confidence. One of them has a net moment of 0.3 μB per formula unit, and the values are for another. Spins are opposed in all of the Cu1–Cu2 pairs at 2.95 Å and in all of the Cu3–Cu3 pairs at 3.24 Å. The pairs that O bridges at over 140° are Cu–O–Cu at 3.69 Å (149°), all opposed.", "This is the lowest state found from 45 collinear starts. The list's distances and energies, per Cu, are from rougher runs with fewer k-points, on the structure relaxed from parallel spins. With the full k-points, and relaxed only where that promised a gain, this state lies 0.2 meV per Cu below the state that parallel spins led to. Some spins of a parallel start turned over by themselves, so there is no relaxed parallel state to compare with. The gap depends on the order: in r²SCAN and on the same k-points, another state, with a net moment of 0.3 μB per formula unit, has a gap that is 0.06 eV narrower. The list leaves out further states, from +0.3 up.", "Without a U, the gap in r²SCAN of a compound with moments on an open d shell can be several times too narrow."]}}